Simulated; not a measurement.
{"defect": "interstitial O", "place": "0.3 Å into the GaN from interface 1, the Ga face, (0001), of GaN under HfO₂", "stack": "HfO₂ on GaN(0001)", "series": ["interstitial O in a stack of HfO₂ on GaN(0001), by its depth at interface 1, the Ga face, (0001), of GaN under HfO₂"], "model": "The clean cell has 263 atoms and is 11.5 × 11.5 Å in the plane. It repeats 13 Å of GaN and 10 Å of amorphous HfO₂, with no vacuum. The cell is a periodic stack of 13 Å of GaN(0001), at its own r²SCAN lattice in the plane, and 10 Å of amorphous HfO₂, of about 9.7 g/cm³. The channel's two faces have 14 Ga–O, 12 N–Hf, 3 N–H and 1 Ga–H bonds. The film has just enough oxygen to close every shell. The learned potentials NEP89 and PET-MAD melted the film and cooled it over about 110 ps, with restraints that kept the faces' chosen bonds, the layers and a small dipole, and kept it from crystallising. It was chosen from several such quenches for a clean gap and a weak field in the channel, in r²SCAN. r²SCAN made and undid 12 defects in it, to let it settle, and relaxed its atoms and its period. A real interface has many local structures, and this is only one model.", "method": "Plane-wave PAW DFT in our DFT code, with waves that fade out about a cutoff of 510 eV and end at 561, the one k-point (¼, ¼, ¼) and 0.01 eV of Gaussian smearing. The meta-GGA r²SCAN and the screened hybrid HSE06 each relaxed all the atoms, at a fixed lattice. The learned potential PET-MAD, which knows no charge, relaxed 107 starts near this site and proposed 32 forms. Rough neutral single points, and then the relaxed states' orbitals, suggested which charges could be stable with the Fermi level between about -1.0 and 4.5 eV on HSE06's scale below. No charge past ±4 was tried, nor past ±2 in a cell that differs from the clean one only by an O atom or an added H. r²SCAN relaxed the likeliest forms, and some that were built by rule, with the charge +2, +1, 0, −1 or −2. In each charge that it held, it also relaxed any new form among the lowest two that another learned potential found from those forms and 32 or more distortions. That search had two rounds, whose starts and forms are counted together, repeats included. The second had more and other distortions, and handed up to twice as many forms to r²SCAN. HSE06 relaxed the lowest of them and further starts, with the charge +2, +1, 0, −1 or −2. Each charge's lowest state was then solved again, in every functional, with a free spin and a search for lower electronic states. A charge counts only if it stays at the defect. Its periodic images are removed by this study's own solution of Komsa and Pasquarello's model, with a Gaussian charge and a fitted dipole between layers of calculated permittivity, lined up at the far atoms. As a check, HSE06 relaxed each state again in a cell of twice the area, without that search. A layer's band edges are calculated apart, in the same functional on a k-mesh, and lined up by the potential at its inner atoms. They are the bulk material's, and lack a thin layer's confinement, though a monolayer's are those of the lone sheet. A crystal's have r²SCAN's shift from spin–orbit coupling, which nothing else has, and a glass's lie in the tails of its bands. No energy has vibrations or temperature.", "known_errors": "Against 10 measured levels of dangling bonds at Si and SiC under SiO₂, HSE06 was 0.58 eV off on average (28% of the gap). That failed our check, as it did no better between like cases than predicting no change. On Si its +1/0 levels were on average 0.31 eV too low (28%), and its 0/−1 levels 0.13 eV too high (12%). On SiC those of a C adatom over a second-layer C, which may not be the measured centre, were 2.01 eV too high (62%). On the hollow site, which was tried afterwards, its +1/0 level was 0.43 eV too low (13%), and its 0/−1 level 0.92 eV too high (28%). Against 46 measured levels of main-group defects in bulk crystals, placed in the middle of such stacks' channels, HSE06 gave a value for 43, and was 0.13 eV off on average (7% of the gap). That missed our marks, but beat predicting no change between like cases. Against 24 measured levels of transition metals placed likewise, HSE06 was 0.18 eV off on average (13% of the gap). That passed our check. Against 9 measured levels in insulators, which are less surely assigned, HSE06 gave a value for 7, and was 0.54 eV off on average (8% of the insulator's calculated gap), mostly too low. That missed our marks, but beat predicting no change between like cases. Against 36 measured valence offsets at insulators, HSE06 was 0.73 eV off on average (36% of their size), mostly too low. That missed our marks, but beat predicting no change between like cases. HSE06's isotropic hyperfine couplings were a median of 22% from 9 measured ones. That missed our marks, but beat predicting no change between like cases. This stack's HSE06 barrier for holes from GaN into amorphous HfO₂, at its (0001) face, is 0.45 eV (75%) over the median of 5 laboratories' measurements, which span 1.1 eV. This stack's HSE06 barrier for holes from GaN into amorphous HfO₂, at its (000-1) face, is 0.71 eV (51%) under one laboratory's measurement. A 4×4 k-mesh moved r²SCAN's formation energies of seven defects by up to 0.03 eV (about 1%) in a stack on Si that is 12 Å wide, and a Si vacancy's by 0.18 eV (about 5%) in one of 11 Å. The search for forms had one round unless the method says two, and it can miss a lower one, above all in a glass. After one round, a harder search put some charge over 0.1 eV lower in r²SCAN in 18 of 70 random defects, by 0.55 eV on average (19% of those formation energies) and up to 1.3. After two, a third round did so in 8 of 50 others, by 0.47 eV on average (23% of those formation energies) and up to 1.0. A state with fewer than two unpaired electrons had our DFT code's light search for lower electronic states, and its standard one lowered none of 180 such states. In 139 defects, VASP's r²SCAN levels on the same structures differed by 0.02 eV on average (0.8% of the first layer's HSE06 gap).", "notes": ["In HSE06's charge −2 the stack has rebonded well beyond the defect, and an atom over 5 Å away has moved by over 1 Å. Its energy and levels include that rearrangement.", "In HSE06's charge 0 the added atom has displaced one of the stack's own, which leaves O153 as the interstitial. ", "In HSE06's charge −2 the added atom has pushed one of the stack's own over 2 Å away. The place given is the added atom's, and the trap may lie several Å from it.", "In HSE06's charge −2 the atoms that have moved or rebonded reach nearly or right across the cell, so that form may need its own periodic images. A cell of twice the area gave no check of it.", "The defect may have further levels in its own layer's wider gap, since a charge whose orbital lies in the bands of GaN can't be kept on it here."], "conventions": "Edges, levels and orbitals count from each functional's own valence edge of GaN, where that layer comes nearest to the defect. A formation energy has the Fermi level there, and exchanges atoms with O₂ molecules. Atoms keep their numbers in the clean stack. The near atoms' places count from the defect's centre, with z across the layers. Each is at its periodic image nearest that, so a bond may cross the cell's edge. An IAO charge is an atom's charge in our DFT code's intrinsic atomic orbitals. A distortion includes any shift of whole layers against each other, which so small a cell can exaggerate.", "band_edges_eV": {"HSE06": {"GaN": {"valence": 0.0, "conduction": 3.21}, "amorphous HfO₂": {"valence": -1.0, "conduction": 4.56}}, "HISS": {"GaN": {"valence": 0.0, "conduction": 4.06}, "amorphous HfO₂": {"valence": -1.18, "conduction": 5.18}}, "TASK": {"GaN": {"valence": 0.0, "conduction": 3.11}, "amorphous HfO₂": {"valence": -0.87, "conduction": 4.44}}, "r²SCAN": {"GaN": {"valence": 0.0, "conduction": 2.36}, "amorphous HfO₂": {"valence": -0.79, "conduction": 3.66}}, "G₀W₀ from HSE06, in the bulk crystal, on HSE06's scale, with no like correction to the defect's levels": {"known_error": "G₀W₀'s edges aren't shown to be better than the hybrids'. It has no vertex terms or vibrations, its gap of Si is 1.41 eV, or 26% over the 1.12 measured at room temperature, and a start from r²SCAN made seven crystals' gaps 6 to 15% narrower.", "GaN": {"valence": -0.8, "conduction": 3.11}}}, "lowest held charges as the Fermi level rises through the gap of GaN": {"HSE06": ["+2", "0", "−2"], "HISS": ["+2", "+1", "0", "−2"], "TASK": ["+2", "0", "−2"], "r²SCAN": ["0", "−2"]}, "charge_transition_levels": [{"charges": "+2/+1", "eV": {"HSE06": 0.65, "HISS": 0.92, "TASK": 0.3}, "against GaN": {"in the gap": ["HSE06", "HISS", "TASK"]}, "in_HSE06": {"both_charges_can_be_the_lowest": false, "mass_weighted_distortion_angstrom_root_u": 18.0, "note": "The two charges differ in their bonds, so the distortion and any relaxation energy include that rebonding, which may have a barrier.", "from the edges of GaN, eV": {"over_valence": 0.65, "under_conduction": 2.56}, "from the edges of amorphous HfO₂, eV": {"over_valence": 1.65, "under_conduction": 3.9}, "at the fixed atoms of charge +2": {"vertical_level_eV": 1.59, "relaxation_energy_eV": 0.93}, "eV in a cell of twice the area": 0.6}}, {"charges": "+2/0", "eV": {"HSE06": 0.56, "HISS": 0.92, "TASK": 0.08}, "against GaN": {"in the gap": ["HSE06", "HISS", "TASK"]}, "in_HSE06": {"both_charges_can_be_the_lowest": true, "mass_weighted_distortion_angstrom_root_u": 23.0, "note": "The two charges differ in their bonds, so the distortion and any relaxation energy include that rebonding, which may have a barrier.", "from the edges of GaN, eV": {"over_valence": 0.56, "under_conduction": 2.65}, "from the edges of amorphous HfO₂, eV": {"over_valence": 1.56, "under_conduction": 3.99}, "eV in a cell of twice the area": 0.56}}, {"charges": "+1/0", "eV": {"HSE06": 0.47, "HISS": 0.93, "TASK": -0.15, "r²SCAN": -0.08}, "against GaN": {"in the gap": ["HSE06", "HISS"], "under the valence edge": ["TASK", "r²SCAN"]}, "in_HSE06": {"both_charges_can_be_the_lowest": false, "mass_weighted_distortion_angstrom_root_u": 19.8, "note": "The two charges differ in their bonds, so the distortion and any relaxation energy include that rebonding, which may have a barrier.", "from the edges of GaN, eV": {"over_valence": 0.47, "under_conduction": 2.74}, "from the edges of amorphous HfO₂, eV": {"over_valence": 1.47, "under_conduction": 4.09}, "at the fixed atoms of charge +1": {"vertical_level_eV": 2.29, "relaxation_energy_eV": 1.82}, "eV in a cell of twice the area": 0.53}}, {"charges": "0/−2", "eV": {"HSE06": 0.91, "HISS": 1.27, "TASK": 0.51, "r²SCAN": 0.35}, "against GaN": {"in the gap": ["HSE06", "HISS", "TASK", "r²SCAN"]}, "in_HSE06": {"both_charges_can_be_the_lowest": true, "mass_weighted_distortion_angstrom_root_u": 39.6, "note": "The two charges differ in their bonds, so the distortion and any relaxation energy include that rebonding, which may have a barrier.", "from the edges of GaN, eV": {"over_valence": 0.91, "under_conduction": 2.3}, "from the edges of amorphous HfO₂, eV": {"over_valence": 1.91, "under_conduction": 3.64}}}], "U = E(q+1) + E(q−1) − 2E(q), in eV, by q": {"+1": {"HSE06": -0.18, "HISS": 0.0, "TASK": -0.44}}, "charge_states": [{"charge": "+2", "formation_energy_eV": {"HSE06": -0.38, "HISS": -1.28}, "in_HSE06": {"net_spin_moment_mu_B": 2, "atoms": [{"atom": "O264", "bonds_angstrom": {"N128": 1.239, "Ga142": 2.087, "Ga141": 2.167}, "bond_angles_degrees": [108.4, 110.6, 140.2], "iao_charge": -0.19}, {"atom": "N128", "bonds_angstrom": {"O264": 1.239, "Ga113": 2.088, "Ga146": 2.144}, "bond_angles_degrees": [110.2, 123.8, 125.8], "iao_charge": -0.06, "iao_charge_in_the_clean_stack": -0.86}, {"atom": "Ga141", "bonds_angstrom": {"O156": 1.801, "N123": 1.918, "N127": 1.943, "O264": 2.167}, "bond_angles_degrees": [86.5, 97.4, 104.3, 105.3, 112.3, 139.8], "iao_charge": 1.01, "iao_charge_in_the_clean_stack": 0.92}, {"atom": "Ga142", "bonds_angstrom": {"O157": 1.825, "N129": 1.871, "N124": 1.882, "O264": 2.087}, "bond_angles_degrees": [92.2, 93.8, 112.8, 114.4, 117.7, 119.8], "iao_charge": 0.96, "iao_charge_in_the_clean_stack": 0.9}, {"atom": "O152", "bonds_angstrom": {"Ga137": 1.863, "Hf223": 2.021, "Hf238": 2.317}, "bond_angles_degrees": [102.2, 114.4, 127.8], "iao_charge": -0.76, "iao_charge_in_the_clean_stack": -0.79}, {"atom": "Hf222", "bonds_angstrom": {"O179": 2.066, "O211": 2.073, "O193": 2.122, "O156": 2.161, "O218": 2.169, "O239": 2.22, "O234": 2.284, "O235": 2.677}, "iao_charge": 1.59, "iao_charge_in_the_clean_stack": 1.64}, {"atom": "O153", "bonds_angstrom": {"Ga138": 1.792, "Hf204": 1.938}, "bond_angles_degrees": [122.9], "iao_charge": -0.78, "iao_charge_in_the_clean_stack": -0.76}, {"atom": "Hf226", "bonds_angstrom": {"O244": 2.061, "O243": 2.139, "O197": 2.174, "O231": 2.188, "O253": 2.219, "O182": 2.226, "O206": 2.396}, "iao_charge": 1.64, "iao_charge_in_the_clean_stack": 1.64}], "new_bonds_angstrom": {"N128–O264": 1.24, "Ga141–O264": 2.17, "Ga142–O264": 2.09, "O193–Hf222": 2.12, "Hf222–O234": 2.28, "Hf222–O239": 2.22, "Hf228–O247": 2.47}, "broken_bonds_angstrom": {"N128–Ga141": 2.85, "N128–Ga142": 2.74, "O152–Hf222": 3.71, "O153–Hf222": 3.37, "Hf226–O233": 3.28}, "largest_move_of_a_host_atom_angstrom": {"within 5 Å": 1.19, "beyond": 0.48}, "hirshfeld_spins": {"N128": 1.01, "O264": 0.55}, "hyperfine_couplings_MHz": [{"atom": "Ga146", "isotope": "Ga-69", "isotropic": -63.5, "principal_values": [-73.5, -73.2, -43.9]}, {"atom": "O264", "isotope": "O-17", "isotropic": -27.1, "principal_values": [-72.5, -33.6, 24.7]}, {"atom": "Ga113", "isotope": "Ga-69", "isotropic": -50.7, "principal_values": [-60.6, -60.5, -31.1]}, {"atom": "N128", "isotope": "N-14", "isotropic": 20.9, "principal_values": [-12.5, 27.5, 47.6]}], "localised_orbitals": [{"eV": 1.23, "spin": "down", "filling": 0.0, "share_on_the_near_atoms": 0.86, "largest_shares": {"N128": 0.36, "O264": 0.3, "Ga113": 0.06, "Ga146": 0.06}}, {"eV": 2.05, "spin": "down", "filling": 0.0, "share_on_the_near_atoms": 0.91, "largest_shares": {"N128": 0.6, "O264": 0.18}}], "included_correction_for_periodic_images_eV": 0.23, "near_atoms_angstrom": {"O153": [-0.61, 0.05, -0.27], "Hf204": [-0.95, 1.62, 0.82], "Ga138": [-1.07, -0.05, -2.0], "O179": [-0.02, 0.61, 2.36], "O156": [2.27, -1.11, 0.27], "Ga141": [1.81, -1.27, -1.46], "O157": [0.88, 2.55, 0.09], "Hf222": [1.44, -0.85, 2.25], "O264": [1.87, 0.84, -1.97], "N123": [0.24, -1.36, -2.56], "O235": [-0.96, -2.0, 2.04], "O241": [-2.54, 0.58, 1.6], "O211": [2.51, 0.85, 1.71], "Ga142": [0.75, 2.58, -1.73], "O152": [0.0, -3.22, -0.2], "N124": [-0.75, 1.82], "Ga137": [-0.22, -3.17, -2.05], "Hf223": [-1.73, -3.4, 0.84], "N128": [2.76, 1.06, -2.8], "O234": [0.07, -1.23, 4.04], "O218": [1.64, -2.99, 2.5], "O239": [2.0, 0.26, 4.09], "O193": [3.48, -1.26, 2.7], "N127": [3.23, -2.06, -2.53], "Hf238": [1.44, -4.56, 1.02], "N129": [1.54, 4.07, -2.54], "Ga146": [4.57, 1.65, -1.81], "Ga113": [2.46, 1.03, -4.87], "O253": [1.86, -2.68, 5.13], "O197": [1.02, -4.97, 4.68], "O182": [3.63, -4.54, 5.22], "Hf226": [1.87, -4.35, 6.58], "O243": [3.08, -2.94, 7.63], "O231": [0.37, -3.79, 8.07], "O206": [-0.01, 5.37, 7.37], "O244": [3.31, -5.37, 7.66]}}, "change of HSE06's formation energy in a cell of twice the area, eV": 0.02}, {"charge": "+1", "formation_energy_eV": {"HSE06": 0.28, "HISS": -0.36, "r²SCAN": 0.67}, "in_HSE06": {"net_spin_moment_mu_B": 1, "atoms": [{"atom": "O264", "bonds_angstrom": {"N128": 1.347, "Ga142": 1.967, "Ga141": 1.983}, "bond_angles_degrees": [103.6, 107.0, 147.6], "iao_charge": -0.4}, {"atom": "N128", "bonds_angstrom": {"O264": 1.347, "Ga113": 1.949, "Ga146": 1.952}, "bond_angles_degrees": [110.6, 118.7, 130.7], "iao_charge": -0.23, "iao_charge_in_the_clean_stack": -0.86}, {"atom": "Ga141", "bonds_angstrom": {"O156": 1.814, "N123": 1.885, "N127": 1.891, "O264": 1.983}, "bond_angles_degrees": [93.9, 99.1, 103.4, 114.2, 119.4, 126.9], "iao_charge": 0.99, "iao_charge_in_the_clean_stack": 0.92}, {"atom": "Ga142", "bonds_angstrom": {"O157": 1.838, "N129": 1.887, "N124": 1.895, "O264": 1.967}, "bond_angles_degrees": [94.0, 99.6, 111.9, 115.2, 116.3, 117.3], "iao_charge": 0.96, "iao_charge_in_the_clean_stack": 0.9}], "new_bonds_angstrom": {"N128–O264": 1.35, "Ga141–O264": 1.98, "Ga142–O264": 1.97}, "broken_bonds_angstrom": {"N128–Ga141": 2.65, "N128–Ga142": 2.69}, "largest_move_of_a_host_atom_angstrom": {"within 5 Å": 0.55, "beyond": 0.08}, "hirshfeld_spins": {"N128": 0.65, "O264": 0.16}, "hyperfine_couplings_MHz": [{"atom": "N128", "isotope": "N-14", "isotropic": 34.7, "principal_values": [-5.9, -3.8, 113.8]}, {"atom": "Ga113", "isotope": "Ga-69", "isotropic": -70.3, "principal_values": [-76.9, -68.0, -66.0]}, {"atom": "Ga142", "isotope": "Ga-69", "isotropic": 60.1, "principal_values": [52.6, 53.0, 74.7]}, {"atom": "O264", "isotope": "O-17", "isotropic": -14.5, "principal_values": [-71.2, 12.4, 15.2]}], "localised_orbitals": [{"eV": 2.05, "spin": "down", "filling": 0.0, "share_on_the_near_atoms": 0.88, "largest_shares": {"N128": 0.62, "O264": 0.14}}], "included_correction_for_periodic_images_eV": 0.08, "near_atoms_angstrom": {"O153": [-0.39, -0.05, -0.12], "Hf222": [0.85, -0.99, 1.38], "Hf204": [-1.02, 1.69, 0.85], "Ga138": [-1.0, -0.08, -1.92], "O179": [-0.1, 0.6, 2.37], "O156": [2.29, -1.26, -0.01], "O157": [0.82, 2.61, 0.11], "O211": [2.2, 0.69, 1.51], "O264": [1.85, 0.84, -1.95], "Ga141": [1.91, -1.13, -1.78], "N123": [0.23, -1.38, -2.6], "O235": [-1.03, -1.9, 2.07], "O152": [-0.02, -3.01, -0.09], "O241": [-2.56, 0.61, 1.61], "Ga142": [0.82, 2.5, -1.72], "N124": [-0.76, 1.78, -2.49], "N128": [2.85, 1.12, -2.82], "N127": [3.32, -2.09, -2.6], "N129": [1.54, 4.05, -2.52], "Ga146": [4.48, 1.61, -1.86], "Ga113": [2.48, 1.01, -4.73]}}, "change of HSE06's formation energy in a cell of twice the area, eV": -0.04, "higher_forms_without_the_electronic_search": {"r²SCAN": [{"eV_higher": 0.3, "net_spin_moment_mu_B": 1, "new_bonds_angstrom": {"N128–O264": 1.34, "Ga142–O264": 1.86}, "broken_bonds_angstrom": {"N128–Ga142": 2.93}}, {"eV_higher": 0.94, "net_spin_moment_mu_B": 1, "new_bonds_angstrom": {"Ga141–O264": 1.88, "O156–O264": 1.46, "Hf222–O264": 2.05, "Hf228–O247": 2.38}, "broken_bonds_angstrom": {"Ga141–O156": 2.82}}]}}, {"charge": "0", "formation_energy_eV": {"HSE06": 0.74, "HISS": 0.56, "r²SCAN": 0.59}, "in_HSE06": {"net_spin_moment_mu_B": 0, "atoms": [{"atom": "O264", "bonds_angstrom": {"Ga138": 1.871, "Hf204": 2.06, "Hf222": 2.173}, "bond_angles_degrees": [104.0, 106.2, 149.4], "iao_charge": -0.77}, {"atom": "N133", "bonds_angstrom": {"O153": 1.469, "Ga148": 1.914, "Ga149": 1.969, "Ga118": 2.026}, "bond_angles_degrees": [86.3, 95.5, 105.4, 116.4, 122.8, 130.1], "iao_charge": -0.52, "iao_charge_in_the_clean_stack": -0.85}, {"atom": "Ga138", "bonds_angstrom": {"O153": 1.811, "N123": 1.862, "O264": 1.871, "N124": 1.927}, "bond_angles_degrees": [95.0, 102.3, 104.1, 111.1, 120.1, 121.2], "iao_charge": 0.94, "iao_charge_in_the_clean_stack": 0.89}, {"atom": "O152", "bonds_angstrom": {"Ga137": 1.866, "Hf223": 2.03, "Hf238": 2.304}, "bond_angles_degrees": [101.1, 115.5, 122.7], "iao_charge": -0.77, "iao_charge_in_the_clean_stack": -0.79}, {"atom": "Hf222", "bonds_angstrom": {"O156": 2.014, "O211": 2.025, "O179": 2.13, "O264": 2.173, "O218": 2.212, "O193": 2.371, "O235": 2.632}, "iao_charge": 1.64, "iao_charge_in_the_clean_stack": 1.64}, {"atom": "O153", "bonds_angstrom": {"N133": 1.469, "Ga138": 1.811}, "bond_angles_degrees": [115.1], "iao_charge": -0.52, "iao_charge_in_the_clean_stack": -0.76}, {"atom": "Hf204", "bonds_angstrom": {"O200": 2.026, "O154": 2.043, "O264": 2.06, "O241": 2.06, "O179": 2.097, "O157": 2.188}, "iao_charge": 1.54, "iao_charge_in_the_clean_stack": 1.54}], "new_bonds_angstrom": {"N133–O153": 1.47, "Ga138–O264": 1.87, "O164–Hf228": 2.54, "O193–Hf222": 2.37, "Hf204–O264": 2.06, "Hf222–O264": 2.17}, "broken_bonds_angstrom": {"N133–Ga138": 2.77, "O153–Hf204": 3.26, "O153–Hf222": 4.68}, "largest_move_of_a_host_atom_angstrom": {"within 5 Å": 2.25, "beyond": 0.32}, "included_correction_for_periodic_images_eV": 0.0, "near_atoms_angstrom": {"O264": [0.0, 0.0, 0.0], "Ga138": [-0.62, 0.0, -1.77], "Hf204": [-0.86, 1.67, 0.83], "Hf222": [1.32, -0.83, 1.52], "O179": [0.02, 0.61, 2.41], "O156": [2.51, -0.99, -0.1], "O153": [-2.35, -0.25, -1.33], "O157": [0.94, 2.6, 0.0], "N123": [0.35, -1.36, -2.59], "Ga141": [2.11, -0.83, -1.91], "O241": [-2.47, 0.61, 1.56], "O211": [2.44, 0.85, 1.62], "O235": [-0.97, -1.97, 2.15], "O152": [-0.01, -0.12], "N124": [-0.64, 1.79, -2.49], "Ga142": [1.11, 2.36, -1.89], "N128": [2.34, 1.01, -2.54], "Ga137": [-0.14, -3.12, -1.98], "O154": [-1.85, 3.23, -0.06], "Hf223": [-1.75, -3.38, 0.88], "O200": [-0.99, 2.93, 2.42], "O218": [1.54, -2.84, 2.4], "N133": [-3.24, -0.58, -2.45], "O193": [3.43, -1.2, 2.52], "Ga148": [-3.39, -2.45, -2.03], "Hf238": [1.4, -4.51, 1.03], "Ga149": [-4.46, 0.78, -1.73], "Ga118": [-2.89, -0.51, -4.45]}}, "change of HSE06's formation energy in a cell of twice the area, eV": 0.02, "higher_forms_without_the_electronic_search": {"HSE06": [{"eV_higher": 0.07, "net_spin_moment_mu_B": 0, "new_bonds_angstrom": {"O153–O264": 1.45, "O164–Hf228": 2.62, "O193–Hf222": 2.18, "Hf204–O264": 2.2, "Hf222–O234": 2.71, "Hf222–O239": 2.61, "Hf222–O264": 2.32, "Hf228–O247": 2.52}, "broken_bonds_angstrom": {"O152–Hf222": 3.43, "O153–Hf222": 3.37, "Hf226–O233": 3.21}}], "r²SCAN": [{"eV_higher": 0.07, "net_spin_moment_mu_B": 0, "new_bonds_angstrom": {"O153–O264": 1.48, "O164–Hf228": 2.55, "O193–Hf222": 2.19, "Hf204–O264": 2.22, "Hf222–O239": 2.65, "Hf222–O264": 2.29, "Hf228–O247": 2.52}, "broken_bonds_angstrom": {"O152–Hf222": 3.38, "O153–Hf222": 3.36}}, {"eV_higher": 0.14, "net_spin_moment_mu_B": 0, "new_bonds_angstrom": {"Ga141–O264": 1.95, "O156–O264": 1.48, "O164–Hf228": 2.47, "O193–Hf222": 2.12, "Hf222–O234": 2.39, "Hf222–O239": 2.25, "Hf222–O264": 2.22, "Hf228–O247": 2.4}, "broken_bonds_angstrom": {"O152–Hf222": 3.76, "O153–Hf222": 3.72, "Hf184–O233": 2.88, "Hf222–O235": 2.95, "Hf226–O233": 3.34}}, {"eV_higher": 0.46, "net_spin_moment_mu_B": 0, "new_bonds_angstrom": {"N128–O264": 1.48, "Ga141–O264": 2.14, "Ga142–O264": 1.81}, "broken_bonds_angstrom": {"N128–Ga142": 2.88}}, {"eV_higher": 0.59, "net_spin_moment_mu_B": 0, "new_bonds_angstrom": {"Ga138–O264": 1.91, "O153–Hf223": 2.18, "O153–O264": 1.48, "O193–Hf222": 2.1, "Hf204–O264": 2.15, "Hf222–O234": 2.51, "Hf222–O239": 2.32, "Hf228–O247": 2.5}, "broken_bonds_angstrom": {"Ga138–O153": 2.41, "O152–Hf222": 3.62, "O153–Hf204": 3.27, "O153–Hf222": 4.13, "Hf226–O233": 3.26}}, {"eV_higher": 0.75, "net_spin_moment_mu_B": 0, "new_bonds_angstrom": {"N128–O264": 1.49, "Ga141–O264": 1.82, "Ga142–O264": 2.01}, "broken_bonds_angstrom": {"N128–Ga141": 2.83}}, {"eV_higher": 1.02, "net_spin_moment_mu_B": 0, "new_bonds_angstrom": {"Ga141–O264": 1.87, "O156–O264": 1.46, "Hf222–O264": 2.22, "Hf228–O264": 2.35}, "broken_bonds_angstrom": {"Ga141–O156": 2.96}}, {"eV_higher": 1.11, "net_spin_moment_mu_B": 0, "new_bonds_angstrom": {"Hf204–O264": 2.28, "O211–O264": 1.47, "Hf245–O264": 2.11}}]}}, {"charge": "−2", "in_HSE06": {"net_spin_moment_mu_B": 0, "atoms": [{"atom": "O264", "bonds_angstrom": {"Ga138": 1.838, "Hf204": 1.978, "Hf222": 2.035}, "bond_angles_degrees": [109.3, 116.7, 132.7], "iao_charge": -0.71}, {"atom": "N1", "bonds_angstrom": {"Ga17": 1.886, "Ga16": 1.895, "Ga28": 1.939}, "bond_angles_degrees": [106.9, 107.8, 111.4], "iao_charge": -0.92, "iao_charge_in_the_clean_stack": -0.92}, {"atom": "Hf213", "bonds_angstrom": {"O206": 1.923, "O189": 2.009, "O242": 2.113, "O231": 2.15, "N5": 2.216}, "iao_charge": 1.56, "iao_charge_in_the_clean_stack": 1.58}, {"atom": "Ga138", "bonds_angstrom": {"O264": 1.838, "N133": 1.92, "N123": 1.937, "N124": 1.961}, "bond_angles_degrees": [93.0, 98.1, 112.5, 113.4, 116.2, 120.9], "iao_charge": 0.91, "iao_charge_in_the_clean_stack": 0.89}, {"atom": "O153", "bonds_angstrom": {"Hf223": 2.068, "Hf222": 2.095, "Ga137": 2.198, "Ga148": 2.249}, "bond_angles_degrees": [89.6, 90.4, 93.9, 98.5, 107.3, 167.0], "iao_charge": -0.77, "iao_charge_in_the_clean_stack": -0.76}, {"atom": "Hf204", "bonds_angstrom": {"O264": 1.978, "O200": 1.988, "O154": 2.024, "O241": 2.113, "O179": 2.233, "O157": 2.238}, "iao_charge": 1.54, "iao_charge_in_the_clean_stack": 1.54}, {"atom": "O171", "bonds_angstrom": {"Hf185": 2.005, "Hf178": 2.086, "Hf174": 2.123}, "bond_angles_degrees": [106.1, 114.9, 124.8], "iao_charge": -0.77, "iao_charge_in_the_clean_stack": -0.79}, {"atom": "Hf192", "bonds_angstrom": {"O211": 2.003, "O246": 2.017, "O216": 2.086, "O239": 2.131, "O179": 2.138, "O200": 2.162}, "iao_charge": 1.54, "iao_charge_in_the_clean_stack": 1.55}], "new_bonds_angstrom": {"Ga137–O153": 2.2, "Ga138–O264": 1.84, "Ga148–O153": 2.25, "O153–Hf223": 2.07, "O176–Hf221": 2.14, "Hf177–O182": 2.5, "Hf192–O211": 2.0, "O193–Hf224": 2.25, "O199–Hf261": 2.18, "Hf204–O264": 1.98, "Hf222–O264": 2.03}, "broken_bonds_angstrom": {"N1–Hf213": 3.01, "Ga138–O153": 2.65, "O153–Hf204": 4.05, "O171–Hf192": 3.63, "O176–Hf184": 2.88, "O176–Hf238": 3.24, "Hf177–O207": 3.32, "Hf185–O199": 3.24, "Hf192–O207": 3.43, "O193–Hf261": 3.36, "Hf194–O200": 3.24, "O211–Hf222": 3.57, "O216–Hf255": 3.29, "O218–Hf222": 3.01, "O219–Hf224": 2.84}, "largest_move_of_a_host_atom_angstrom": {"within 5 Å": 2.32, "beyond": 1.16}, "included_correction_for_periodic_images_eV": 0.13, "near_atoms_angstrom": {"O264": [-0.65, 0.28, -0.33], "Hf222": [0.07, -1.35, 0.65], "O179": [0.11, 0.14, 2.11], "O156": [1.93, -0.86, -0.11], "Hf204": [-0.95, 1.74, 0.97], "Ga138": [-1.18, 0.03, -2.07], "O153": [-1.6, -2.0, -0.43], "O157": [0.91, 2.56, 0.02], "Ga141": [1.94, -0.7, -1.99], "N123": [0.18, -1.25, -2.59], "O241": [-2.47, 0.56, 1.84], "Ga142": [1.0, 2.38, -1.87], "O211": [2.4, 1.1, 1.81], "N124": [-0.74, 1.88, -2.58], "O235": [-1.11, -2.19, 2.19], "O152": [0.37, -3.28, -0.01], "Ga137": [-0.3, -3.02, -1.87], "N128": [2.32, 1.1, -2.56], "Hf185": [-1.56, -0.49, 3.35], "O200": [-0.66, 2.37, 2.83], "O154": [-1.84, 3.28, -0.01], "Hf192": [1.22, 1.45, 3.39], "N133": [-2.99, -0.43, -2.5], "Hf223": [-2.29, -3.42, 0.9], "Ga148": [-3.33, -2.25, -1.84], "O246": [1.94, 3.27, 2.89], "O239": [2.59, -0.05, 4.03], "O171": [-2.14, 0.92, 4.65], "Hf174": [-2.4, 2.98, 4.17], "O216": [0.95, 1.38, 5.45], "Hf178": [-3.69, 0.08, 5.76], "O206": [0.21, 5.11, 7.38], "O242": [-2.46, -4.87, 7.27], "O231": [0.48, -3.99, 8.16], "O189": [-2.56, 4.33, 7.87], "Hf213": [-0.84, -5.67, 8.37], "N1": [-1.52, -3.69, 10.53], "N5": [-1.12, 4.86, 10.37], "Ga17": [0.15, -3.13, 11.21], "Ga28": [-2.86, -2.45, 11.18], "Ga16": [-2.0, -5.4, 11.18]}}, "higher_forms_without_the_electronic_search": {"r²SCAN": [{"eV_higher": 0.8, "net_spin_moment_mu_B": 0, "new_bonds_angstrom": {"N1–Hf250": 2.67, "N3–Hf255": 2.88, "Ga137–O153": 1.98, "Ga138–O264": 1.86, "Ga148–O153": 2.01, "O153–Hf223": 2.05, "O176–Hf221": 2.13, "Hf177–O182": 2.47, "Hf192–O211": 2.06, "O193–Hf222": 2.19, "O199–Hf261": 2.19, "Hf204–O264": 1.96, "Hf222–O264": 2.43}, "broken_bonds_angstrom": {"N1–Hf213": 2.96, "O153–Hf204": 4.11, "O153–Hf222": 3.26, "O171–Hf192": 3.64, "O176–Hf184": 2.87, "O176–Hf238": 3.16, "Hf177–O207": 3.23, "Hf185–O199": 3.26, "Hf187–O232": 3.32, "Hf192–O207": 3.35, "O193–Hf261": 3.4, "Hf194–O200": 3.03, "O211–Hf222": 3.13, "Hf214–O233": 3.13, "O216–Hf255": 3.22}}, {"eV_higher": 1.18, "net_spin_moment_mu_B": 0, "new_bonds_angstrom": {"Ga138–O264": 1.97, "Ga148–O153": 1.98, "O153–Hf223": 2.03, "Hf204–O264": 2.05, "Hf222–O264": 2.06}, "broken_bonds_angstrom": {"O153–Hf204": 3.88, "O153–Hf222": 3.51, "Hf184–O233": 2.85, "Hf226–O233": 3.21}}, {"eV_higher": 1.24, "net_spin_moment_mu_B": 0, "new_bonds_angstrom": {"Ga138–O264": 2.21, "Ga142–O264": 2.23, "O157–Hf194": 2.83, "Hf174–O241": 2.46, "Hf177–O182": 2.44, "Hf192–O211": 2.12, "O199–Hf261": 2.16, "Hf204–O264": 2.12, "Hf214–O237": 2.39, "Hf215–O248": 2.62, "Hf222–O264": 2.11}, "broken_bonds_angstrom": {"O171–Hf192": 3.63, "Hf174–O240": 3.13, "Hf177–O207": 3.34, "Hf185–O199": 3.24, "O211–Hf222": 3.05, "O216–Hf255": 3.07}}, {"eV_higher": 2.09, "net_spin_moment_mu_B": 0, "new_bonds_angstrom": {"Ga142–O264": 1.81, "O157–Hf194": 2.11, "Hf204–O264": 2.18, "Hf245–O264": 2.22}, "broken_bonds_angstrom": {"Ga142–O157": 3.18}}]}}], "to_add_to_HSE06's_formation_energies_eV": {"with O from amorphous HfO₂ that is in equilibrium with the element Hf": 5.2}, "charges_tried_and_not_held": {"HSE06": {"−1": "the charge or a change of bonds went elsewhere in the stack"}, "r²SCAN": {"+2": "a hole lay in the stack's own filled states, wholly or in part", "−1": "the charge or a change of bonds went elsewhere in the stack"}}, "agreement_of_the_functionals": {"formation_energies_of_one_sign": "3 of 4"}, "run_times": ["r²SCAN relaxation in our DFT code (263 atoms): 176 s on 16 vCPUs (AMD EPYC).", "search of the defect's forms with the learned potential PET-MAD, 2 runs (264 atoms): 358 to 744 s each on 16 vCPUs (AMD EPYC, Intel Xeon).", "r²SCAN single point with a search for lower states in our DFT code (263 atoms): 182 s on 32 vCPUs (AMD EPYC).", "r²SCAN rough single points on the proposed forms in our DFT code, 8 runs (264 atoms): 261 to 405 s each on 16 vCPUs (AMD EPYC 9755, Intel Xeon 6975P-C).", "r²SCAN relaxation in our DFT code, 28 runs (263 to 264 atoms): 13 to 39 s each on one H100.", "relaxations with a learned potential, and not DFT, 8 runs (264 atoms): 9 to 14 s each on one shared H100.", "r²SCAN single point with a search for lower states in our DFT code, 6 runs (264 atoms): 17 to 40 s each on one H100.", "HSE06 relaxation in our DFT code, 2 runs (263 to 526 atoms): 33 to 49 s each on one H200.", "HSE06 single point with a search for lower states in our DFT code (263 atoms): 1,140 s on 32 vCPUs (AMD EPYC).", "HSE06 relaxation in our DFT code, 11 runs (264 to 527 atoms): 22 to 152 s each on one H100.", "HSE06 single point with a search for lower states in our DFT code, 7 runs (264 atoms): 59 to 159 s each on one H100.", "HISS single point with a search for lower states in our DFT code, 4 runs (264 atoms): 75 to 194 s each on one H100.", "HISS single point with a search for lower states in our DFT code (263 atoms): 1,463 s on 32 vCPUs (AMD EPYC).", "TASK single point with a search for lower states in our DFT code, 4 runs (264 atoms): 18 to 32 s each on one H100.", "TASK single point with a search for lower states in our DFT code (263 atoms): 170 s on 32 vCPUs (AMD EPYC)."]}